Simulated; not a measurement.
{"formula": "Hf2Fe2CoIrAl2", "space_group": "P-4m2", "property": "Bader charges", "method": {"name": "r²SCAN, with Bader's analysis of the density", "program": "our DFT code", "known_error": "In our tests on over 100 crystals, our DFT code's and VASP's mean charges of an element differed by 0.01 e in the median, and by about 0.3 e at most, in perchlorates, where our DFT code's match a calculation with all the electrons."}, "notes": ["Sites are numbered by element in the order of the structure's list, and are given only where an element's atoms differ by 0.05 e or more.", "A Bader charge is not an oxidation state: in a salt it's usually smaller, and in an alloy it also counts how the atoms share the space.", "Our own script averages the atoms' charges, and gives any maximum of the density on a bond between two like atoms of a non-metal or metalloid to those atoms.", "The values leave out spin–orbit coupling.", "The remaining notes are on the crystal's structure and ground state.", "r²SCAN puts the magnetic metals Cr, Fe and Co too low in energy beside many of their compounds, so one that has been made can seem unstable, most of all where that element is among its competing phases.", "The ground state's two gaps alone don't show whether spin–orbit coupling has inverted the bands.", "In an intermetallic compound, boride, carbide or silicide of a transition metal, the gap in r²SCAN can be too wide as well as too narrow."], "structure": {"cell": {"a": 4.284, "c": 6.067}, "sites": [["Hf", "2g", 0, 0.5, 0.2402], ["Fe", "1a", 0, 0, 0], ["Fe", "1c", 0.5, 0.5, 0.5], ["Co", "1b", 0.5, 0.5, 0], ["Ir", "1d", 0, 0, 0.5], ["Al", "2g", 0, 0.5, 0.7505]], "relaxed_in": "r²SCAN", "starting_structure": "a calculated one from the Open Quantum Materials Database"}, "values": {"mean_charges_e": {"Hf": 1.54, "Fe": -0.97, "Co": -1.63, "Ir": -2.88, "Al": 1.69}, "charges_of_unlike_sites_e": {"Fe1": -1.1, "Fe2": -0.84}, "mean_basin_volumes_Å3": {"Hf": 12.1, "Fe": 15.5, "Co": 17.6, "Ir": 25.1, "Al": 6.8}}, "ground_state": {"method": "r²SCAN", "program": "our DFT code", "energy_above_hull_meV_per_atom": 81, "magnetic_order": "none"}, "run_times": {"this_property": ["Our DFT code, r²SCAN single point with Bader charges (8 atoms, 360 k-points): 28 s on 4 vCPUs (AMD EPYC)."]}}